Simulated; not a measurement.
{"formula": "Na2AgCuCl5", "space_group": "Cmc2_1", "property": "magnetic ground state among collinear orders", "method": {"name": "r²SCAN+U (U = 3 eV on Cu)", "program": "dft", "known_error": "It can choose the wrong order, or give one to a crystal that really has none, and on three antiferromagnets of divalent Cu in our tests, r²SCAN with a U made the strongest coupling 1.3 to 1.9 times the measured one. Its competing phases and elements may have used any of our builds. Put on one zero, their energies agreed within 0.13 meV per atom in nine of ten, but about one magnetic run in fifty ended in another state."}, "notes": ["The moments are spins alone, and a site's is that within a sphere whose radius is about 0.4 of its atom's shortest bond.", "A label such as Cl1 counts that element's sites, in the structure's order."], "caution": "Some of these results are doubtful; see the notes after them.", "structure": {"cell": {"a": 3.847, "b": 17.951, "c": 12.105}, "sites": [["Na", "4a", 0, 0.0776, 0], ["Na", "4a", 0, 0.1255, 0.3057], ["Ag", "4a", 0, 0.2165, 0.5857], ["Cu", "4a", 0, 0.4247, 0.2284], ["Cl", "4a", 0, 0.0488, 0.6324], ["Cl", "4a", 0, 0.2916, 0.9435], ["Cl", "4a", 0, 0.2998, 0.2357], ["Cl", "4a", 0, 0.3658, 0.6341], ["Cl", "4a", 0, 0.5017, 0.3747]], "relaxed_in": "r²SCAN+U (U = 3 eV on Cu)", "starting_structure": "a calculated one from the Alexandria database"}, "values": {"magnetic_order": "ferromagnetic", "kind_of_order_is_decided_in_this_method": false, "net_moment_μB_per_formula_unit": 1.0, "magnetisation_T": 0.056, "site_moments_μB": {"Ag": 0.18, "Cu": 0.39, "Cl1": 0.07, "Cl2": 0.11, "Cl3": 0.14, "Cl5": 0.04}, "spin_polarisation_at_fermi_level_percent": -100, "whole_band_gap_of_the_insulating_spin_eV": 3.72, "list_of_orders": [{"order": "parallel spins", "energy_meV_per_magnetic_atom": 0}, {"order": "spins opposed in none of the Cu–Cu pairs at 3.85 Å, none of the Ag–Cu pairs at 5.72 Å and all of the Cu–Cu pairs at 6.63 Å", "energy_meV_per_magnetic_atom": 2.7}, {"order": "spins opposed in none of the Cu–Cu pairs at 3.85 Å, all of the Ag–Cu pairs at 5.72 Å and none of the Cu–Cu pairs at 6.63 Å", "energy_meV_per_magnetic_atom": 8.4}]}, "ground_state": {"method": "r²SCAN+U", "program": "dft", "energy_above_hull_meV_per_atom": 77}, "notes_on_the_results": {"notes": ["A second start reached a lower form with another magnetic state, so the kind of order isn't decided.", "By their coarse meshes of k-points, the list's energies can be several meV off.", "The polarisation is averaged over about 0.1 eV, and is negative since it favours the minority spin.", "Started from a learned potential's guess instead, DFT relaxes the crystal into another form, with space group Cmc2_1 and 22.03 Å³ per atom, which is 29 meV per atom lower, and which the energy above the hull doesn't count. That form is antiferromagnetic, with moments of up to 0.52 μB within atomic spheres.", "The magnetic order is undecided, since the lowest states are too close to rank with confidence. One of them has opposed spins and no net moment, and the values are for another.", "This is the lowest state found from 16 collinear starts. The list's distances and energies, per Cu, are from rougher runs with fewer k-points, on the structure relaxed from parallel spins. With the full k-points, and relaxed only where that promised a gain, the best other state lies 2.7 meV per Cu higher. The list leaves out further states, from +10.9 up.", "The electrons with a U may settle in several states, and this is the lowest that a search found in this cell.", "It is a half-metal, with its gap in the majority spin.", "The crystal comes out as a metal with its U, which suits insulators: a U favours moments, and an order of charges or orbitals that would open a gap can be missed."]}}